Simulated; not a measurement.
{"formula": "ZnS", "space_group": "P6_3mc", "property": "surface energy and band edges", "of": {"face": "(1 1 -2 0)", "termination": "ZnS, with ZnS at 1.90 Å beneath it as cut"}, "method": {"name": "r²SCAN on a slab, with HSE06 for the band edges that are marked so", "program": "dft", "known_error": "In our tests on ten faces, ionisation energies were on average 0.4 eV off in HSE06 and 0.8 in r²SCAN, and up to 1.1 and 1.7 too low (MgO), and seven faces' affinities 0.3 and 0.4 eV off on average, and up to 0.9 and 1.2; the surface energy is untested."}, "notes": ["The cut breaks 9.7 Zn–S (2.33 Å) bonds per nm², for the two new faces together.", "The slab is bare and stoichiometric. A learned potential (PET-OMat) chose its cut and starting positions, from which r²SCAN relaxed it, with its middle held. A reconstruction may have been missed.", "The remaining notes are on the crystal's structure and ground state.", "The gap in r²SCAN is typically 20 to 30% too narrow, by our tests."], "values": {"surface_energy_J_per_m2": 0.54, "ionisation_energy_eV": 6.33, "electron_affinity_eV": 3.61, "ionisation_energy_hse06_eV": 6.78, "electron_affinity_hse06_eV": 3.39, "gap_at_face_eV": 2.72, "tensile_surface_stress_averaged_over_directions_N_per_m": 0.1, "outer_atoms_move_out_from_slab_middle_A": {"Zn": -0.43, "S": 0.12}}, "measured": ["Measured on ZnS (phase not stated): electron affinity 4 eV.", "Measured on ZnS (zincblende, F-43m): electron affinity 3.9 eV.", "Measured on ZnS (phase not stated): electron affinity 3.9 eV (300 K).", "Measured on ZnS (phase not stated): ionisation energy 7.5 eV (photothreshold).", "Measured on ZnS (phase not stated): ionisation energy 7.5 eV."], "structure": {"cell": {"a": 3.81, "c": 24.913}, "sites": [["Zn", "2a", 0, 0, 0], ["Zn", "2b", "1/3", "2/3", 0.1249], ["Zn", "2b", "1/3", "2/3", 0.3751], ["Zn", "2b", "1/3", "2/3", 0.75], ["S", "2a", 0, 0, 0.0937], ["S", "2b", "1/3", "2/3", 0.2186], ["S", "2b", "1/3", "2/3", 0.4688], ["S", "2b", "1/3", "2/3", 0.8438]], "relaxed_in": "r²SCAN", "starting_structure": "a measured one from the Crystallography Open Database", "slab": {"atoms": 144, "thickness_A": 17.1, "surface_cell": {"a": 6.6, "b": 24.91, "gamma": 90.0}}}, "ground_state": {"method": "r²SCAN", "program": "dft", "energy_above_hull_meV_per_atom": 0, "magnetic_order": "none"}, "run_times": {"this_property": ["The learned potential PET-OMat, first guess at the structure, which DFT may not use (16 atoms): 11 s on 4 vCPUs (AMD EPYC).", "The learned potential PET-OMat, screening and relaxations of candidate slabs, 5 runs: from 10 s (at most 128 atoms) to 5.0 min (at most 128 atoms, 12 faces) on 16 vCPUs, summing to 12 min.", "r²SCAN relaxation in a fixed cell (96 atoms, 3 k-points, cell with vacuum, 3 steps): 90 s on 4 vCPUs (AMD EPYC 9R45).", "r²SCAN relaxation in a fixed cell, 9 runs (cell with vacuum): from 39 s (64 atoms, 5 k-points, 5 steps) to 4.0 min (224 atoms, 2 k-points, 6 steps) on 16 vCPUs (AMD EPYC), summing to 17 min.", "r²SCAN single point, 5 runs: from 11 s (16 atoms, 40 k-points) to 4.3 min (96 atoms, 4 k-points, cell with vacuum) on 4 vCPUs, summing to 6.0 min.", "r²SCAN single point, 17 runs: from 23 s (96 atoms, 2 k-points, cell with vacuum) to 4.8 min (96 atoms, 45 k-points, cell with vacuum) on 16 vCPUs (AMD EPYC), summing to 26 min.", "r²SCAN single point with band energies, 5 runs (cell with vacuum): from 3.7 min (96 atoms, 16 k-points, bands at 15 k-points) to 17 min (224 atoms, 2 k-points, bands at 9 k-points) on 16 vCPUs (AMD EPYC), summing to 40 min.", "r²SCAN single point with band energies (16 atoms, 36 k-points, bands at 1 k-point): 7 s on 4 vCPUs (Intel Xeon).", "HSE06 single point (16 atoms, 36 k-points): 21 s on 16 vCPUs (AMD EPYC).", "HSE06 single point (96 atoms, 2 k-points, cell with vacuum): 16 min on 32 vCPUs (AMD EPYC).", "HSE06 single point, 2 runs (64 atoms, 5 k-points, cell with vacuum): 47 to 48 min each on 16 vCPUs (AMD EPYC).", "HSE06 single point, out of memory, 2 runs (144 atoms, 2 k-points, cell with vacuum): 76 to 99 s each on 16 vCPUs (AMD EPYC).", "Together these used 61 vCPU-hours.", "These runs were for 5 cuts of its faces together."]}}